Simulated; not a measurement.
{"formula": "LaAlIrO6", "space_group": "P-31c", "property": "phonon spectrum", "method": {"name": "harmonic phonons by finite displacements in r²SCAN", "program": "The DFT code for the forces and phonopy 4.13 for the interpolation, with our own scripts for the force constants and sums", "known_error": "In our tests of r²SCAN on magnetic insulators, mostly with a U, the highest optical frequency at Γ, without any longitudinal shift, was typically 1% from the measured one and at worst 35% (17 crystals), and the entropy, which lacks the spins' part, up to 22% too low (4)."}, "notes": ["The force constants are from frozen waves at 6 distinct wavevectors, on a superlattice that is at least 10 Å across.", "Its magnetic state has less symmetry than its space group, as has any distortion that comes with it, which can split modes, and where it makes two kinds of one named point, the softer is listed.", "The LO–TO splitting is from Born charges and ε∞ found by perturbation theory with PBEsol+U, on the crystal as relaxed in PBEsol+U, with a U of 2.5 eV on Ir, so the longitudinal modes and the highest frequency are less sure than the rest.", "The sums over the modes are given whether or not the crystal survives to each temperature, and leave out anharmonicity, thermal expansion and the spins' part.", "An instability between the calculated wavevectors could be missed, as could a weak one to a uniform strain.", "The Debye temperature is that of a Debye spectrum with the same mean frequency, and can lie far from the usual one, which rests on the sound waves.", "The dispersion's lines are in the reciprocal axes of the conventional cell, and run from Γ up to the wave that doubles the primitive cell. A point with * is interpolated, which is least sure for the lowest branches, and can make a real mode imaginary. At ζ = 0 the longitudinal modes have their shift for that direction. The moments make some equivalent directions unlike. Each line is only one of those, and its indices don't say which.", "The values leave out spin–orbit coupling.", "The remaining notes are on the crystal's structure and ground state.", "The magnetic orders were compared without spin–orbit coupling, which is strong on Ir, and can change which is lowest.", "r²SCAN can choose the wrong magnetic order, or give one to a crystal that really has none."], "caution": "The crystal's structure or ground state is in some doubt; see the notes after the results.", "structure": {"cell": {"a": 5.056, "c": 10.434}, "sites": [["La", "2b", 0, 0, 0], ["Al", "2c", "1/3", "2/3", 0.25], ["Ir", "2d", "2/3", "1/3", 0.25], ["O", "12i", 0.0035, 0.3739, 0.1488]], "relaxed_in": "r²SCAN", "starting_structure": "a calculated one from the Alexandria database"}, "values": {"has_imaginary_modes": false, "highest_frequency_cm-1": 748, "optical_frequencies_at_gamma_cm-1": [75, 75, 88, 88, 110, 110, 112, 128, 183, 207, 211, 216, 227, 237, 241, 275, 302, 304, 308, 316, 319, 321, 332, 384, 385, 392, 392, 436, 436, 444, 444, 502, 506, 510, 513, 515, 530, 578, 582, 596, 599, 606, 608, 622, 624, 633, 642, 643, 733, 748, 748], "frequencies_at_zone_boundary_cm-1": {"M": [23, 56, 63, 86, 88, 99, 115, 116, 121, 129, 169, 174, 181, 185, 230, 241, 245, 251, 279, 286, 290, 291, 322, 324, 332, 333, 378, 379, 383, 390, 447, 449, 452, 455, 506, 513, 516, 519, 569, 569, 571, 588, 594, 598, 603, 630, 631, 632, 636, 660, 697, 712, 725, 732], "A": [45, 45, 45, 45, 79, 79, 103, 103, 103, 103, 174, 174, 223, 223, 224, 224, 228, 228, 307, 307, 310, 310, 315, 315, 329, 329, 388, 388, 389, 389, 440, 440, 440, 440, 506, 506, 509, 509, 530, 530, 585, 585, 589, 589, 607, 607, 634, 634, 636, 636, 732, 732, 748, 748], "L": [58, 58, 74, 75, 85, 85, 112, 112, 128, 129, 174, 174, 180, 180, 232, 233, 252, 254, 284, 285, 288, 289, 323, 324, 332, 333, 376, 376, 388, 388, 449, 449, 452, 453, 510, 510, 516, 517, 569, 569, 579, 580, 597, 598, 609, 609, 632, 632, 653, 654, 704, 704, 729, 729]}, "dispersion_cm-1": {"(ζ, 0, 0)": {"ζ = 0": [0, 0, 0, 75, 75, 88, 89, 110, 112, 128, 132, 183, 207, 211, 216, 227, 237, 241, 275, 304, 306, 315, 316, 319, 321, 332, 384, 385, 392, 392, 436, 444, 444, 449, 505, 510, 513, 515, 530, 569, 579, 596, 599, 603, 607, 608, 623, 633, 642, 643, 664, 733, 748, 748], "ζ = 1/4*": [41, 54, 69, 86, 87, 96, 99, 113, 118, 124, 136, 165, 190, 195, 220, 239, 241, 246, 282, 291, 298, 305, 319, 328, 333, 336, 375, 381, 382, 389, 445, 447, 448, 454, 502, 507, 520, 527, 543, 569, 578, 589, 593, 600, 608, 625, 626, 632, 641, 647, 682, 721, 732, 743], "ζ = 1/2": [23, 56, 63, 86, 88, 99, 115, 116, 121, 129, 169, 174, 181, 185, 230, 241, 245, 251, 279, 286, 290, 291, 322, 324, 332, 333, 378, 379, 383, 390, 447, 449, 452, 455, 506, 513, 516, 519, 569, 569, 571, 588, 594, 598, 603, 630, 631, 632, 636, 660, 697, 712, 725, 732]}, "(ζ, ζ, 0)": {"ζ = 0": [0, 0, 0, 75, 75, 88, 89, 110, 112, 128, 132, 183, 207, 211, 216, 227, 237, 241, 275, 303, 304, 316, 318, 319, 321, 332, 384, 385, 392, 392, 436, 444, 444, 449, 503, 510, 513, 515, 530, 568, 581, 596, 599, 603, 607, 608, 623, 633, 642, 643, 665, 733, 748, 748], "ζ = 1/3*": [69, 71, 82, 83, 106, 107, 111, 123, 135, 138, 138, 147, 197, 198, 212, 219, 250, 251, 272, 274, 294, 296, 329, 330, 335, 344, 376, 382, 386, 386, 445, 445, 460, 462, 506, 507, 514, 518, 565, 565, 577, 579, 599, 600, 602, 604, 626, 627, 669, 670, 695, 701, 726, 727], "ζ = 1/2": [23, 56, 63, 86, 88, 99, 115, 116, 121, 129, 169, 174, 181, 185, 230, 241, 245, 251, 279, 286, 290, 291, 322, 324, 332, 333, 378, 379, 383, 390, 447, 449, 452, 455, 506, 513, 516, 519, 569, 569, 571, 588, 594, 598, 603, 630, 631, 632, 636, 660, 697, 712, 725, 732]}, "(0, 0, ζ)": {"ζ = 0": [0, 0, 0, 75, 75, 88, 88, 110, 110, 112, 164, 183, 210, 216, 216, 227, 237, 241, 302, 304, 308, 312, 316, 319, 321, 332, 384, 385, 392, 392, 436, 436, 444, 444, 502, 506, 510, 513, 528, 530, 578, 582, 596, 599, 606, 608, 622, 624, 642, 643, 713, 733, 748, 748], "ζ = 1/4*": [23, 23, 44, 64, 64, 95, 95, 103, 108, 108, 168, 180, 214, 218, 220, 227, 233, 237, 304, 304, 310, 311, 314, 319, 323, 331, 385, 386, 391, 391, 437, 437, 443, 443, 503, 507, 509, 512, 529, 530, 580, 584, 592, 595, 607, 608, 627, 628, 640, 641, 720, 734, 748, 748], "ζ = 1/2": [45, 45, 45, 45, 79, 79, 103, 103, 103, 103, 174, 174, 223, 223, 224, 224, 228, 228, 307, 307, 310, 310, 315, 315, 329, 329, 388, 388, 389, 389, 440, 440, 440, 440, 506, 506, 509, 509, 530, 530, 585, 585, 589, 589, 607, 607, 634, 634, 636, 636, 732, 732, 748, 748]}}, "density_of_states": {"bin_width_cm-1": 40, "percent_of_modes": [0, 6, 9, 5, 5, 4, 5, 7, 7, 7, 0, 7, 6, 3, 9, 9, 3, 3, 4]}, "mean_frequency_cm-1": 381, "mean_frequency_by_element_cm-1": {"La": 111, "Al": 396, "Ir": 202, "O": 453}, "debye_temperature_of_the_mean_frequency_K": 730, "widest_gap_cm-1": 43, "branch_groups": [{"branches": 26, "range_cm-1": [0, 346], "kinetic_energy_percent": {"O": 50, "La": 23, "Ir": 19}}, {"branches": 4, "range_cm-1": [366, 393], "kinetic_energy_percent": {"O": 54, "Al": 39}}, {"branches": 4, "range_cm-1": [436, 462], "kinetic_energy_percent": {"O": 83, "Al": 14}}, {"branches": 20, "range_cm-1": [500, 748], "kinetic_energy_percent": {"O": 88}}], "zero_point_energy_meV_per_atom": 70.8, "vibrational_free_energy_meV_per_atom": {"50 K": 71, "100 K": 69, "200 K": 60, "298 K": 44, "600 K": -40, "1000 K": -206}, "vibrational_entropy_J_per_K_mol_atoms": {"50 K": 1.6, "100 K": 5.1, "200 K": 12.4, "298 K": 18.9, "600 K": 33.6, "1000 K": 45.7}, "isochoric_heat_capacity_J_per_K_mol_atoms": {"50 K": 3.2, "100 K": 7.2, "200 K": 14.2, "298 K": 18.4, "600 K": 22.9, "1000 K": 24.2}, "isochoric_specific_heat_at_298_K_J_per_g_K": 0.365, "mean_on_site_force_constant_N_per_m": {"La": 130, "Al": 282, "Ir": 777, "O": 224}, "rms_displacement_along_one_axis_at_298_K_Å": {"La": 0.085, "Al": 0.072, "Ir": 0.062, "O": 0.087}, "rms_displacement_along_one_axis_at_0_K_Å": {"La": 0.036, "Al": 0.045, "Ir": 0.027, "O": 0.056}, "rms_displacement_by_axis_at_298_K_Å": {"La": {"c": 0.067, "perpendicular to c": 0.093}, "Al": {"c": 0.08, "perpendicular to c": 0.068}, "Ir": {"c": 0.069, "perpendicular to c": 0.058}, "O": {"c": 0.091, "perpendicular to c": 0.085}}}, "ground_state": {"method": "r²SCAN", "program": "dft", "energy_above_hull_meV_per_atom": 16, "magnetic_order": "antiferromagnetic", "kind_of_order_is_decided_in_this_method": false}, "notes_on_the_results": {"notes": ["The optical frequencies at Γ are without the shift of the longitudinal modes, which takes none above the highest.", "The zone's boundary is listed only where a wave doubles the cell. The softest mode there has 55% of its kinetic energy on La, 25% on Ir and 17% on O, and moves the atoms mostly perpendicular to c. La moves furthest.", "The forces are those of its calculated antiferromagnetic order at 0 K.", "The remaining notes are on the crystal's structure and ground state.", "The magnetic order is undecided, since the states that were compared may fill their orbitals differently.", "Without a U, the gap in r²SCAN of a compound with moments on an open d shell can be several times too narrow."]}, "run_times": {"this_property": ["r²SCAN single point, 134 runs (spin-polarised): from 32 s (36 atoms, 120 k-points) to 2.5 min (72 atoms, 60 k-points) on 16 vCPUs, summing to 3.1 h.", "PBEsol+U single point (36 atoms, 24 k-points, spin-polarised): 23 s on 4 vCPUs (AMD EPYC).", "PBEsol+U single point, 2 runs (36 atoms, spin-polarised): 16 s (90 k-points) and 20 s (96 k-points) on 16 vCPUs (AMD EPYC).", "PBEsol+U relaxation (36 atoms, 54 k-points, spin-polarised, 5 steps): 25 s on 16 vCPUs (AMD EPYC).", "PBEsol+U single point with band energies, 3 runs (36 atoms, 90 k-points, spin-polarised): from 23 s (bands at 10 k-points) to 71 s (bands at 122 k-points) on 16 vCPUs (AMD EPYC), summing to 2.2 min.", "PBEsol+U DFPT permittivity and Born charges with their ground state (36 atoms, 90 k-points, further k-points of its own for the field's response, spin-polarised): 3.8 min on 16 vCPUs (AMD EPYC).", "phonopy, phonon spectrum and thermal properties from given force constants (18 atoms): 6 s on 4 vCPUs (AMD EPYC).", "phonopy, phonon density of states from given force constants (18 atoms): 3 s on 4 vCPUs (AMD EPYC).", "phonopy, phonon dispersion from given force constants (18 atoms): 1 s on 4 vCPUs (AMD EPYC).", "Together these used 52 vCPU-hours."]}}